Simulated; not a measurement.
{"formula": "UNi2Ge2", "space_group": "I4/mmm", "property": "optical response and colour of a metal", "method": {"name": "r²SCAN", "program": "dft", "known_error": "In our tests on 21 metals, its reflectance near 633 nm missed the measured one by 4 percentage points in the median, but by 19 to 28 in copper, TiN and AuAl₂, and in an earlier test by 38 in VN."}, "notes": ["The spectrum is that of independent particles, without local fields or spin–orbit coupling. The free electrons' damping isn't calculated, but taken as 0.1 eV. The transitions between bands are smeared by 0.1 eV, and their lifetimes, which would smooth peaks and dips, are left out.", "A reflectance is a flat surface's at normal incidence, and the colour is that of its mirror reflection in daylight. They and ε are means over polarisations. The film is free-standing and has that mean ε, and the sunlight is AM1.5G. The sphere is far smaller than the wavelength, and a value for a range is a mean over photon energy.", "These are the figures of the magnetic order that is given, and can change much with that order. The plasma energy and colour can be far off if the moments are false. Correlation, which makes the electrons of a narrow f band heavier, is left out, so the real plasma energies are probably lower. r²SCAN misplaces the f levels of uranium, so the transitions from or to them are unreliable.", "The lowest plasmon is taken as the first energy at which ε₁ rises through zero with an ε₂ under 2, or under 5 if that zero is sharp. The strongest peak of energy loss can lie far higher. Over 8 eV ε₁ often grazes zero, so the plasmon can be many eV wide, and another zero could have counted. Its energy hasn't been tested against measurement.", "The remaining notes are on the crystal's structure and ground state.", "A real form can lie above another if it is made at high pressure or temperature. DFT can also misrank two forms, as r²SCAN puts rutile above anatase, and hcp Co above bcc.", "A partly filled 5f shell has several states in r²SCAN, and a calculation can end in one that is up to 0.1 eV per atom above the lowest, with another gap and another ranking of the magnetic orders. In our tests, r²SCAN's volumes for metals with moments on uranium ran from 4% too small to 7% too large.", "DFT can miss strong correlation in the 5f bands of uranium, so the real states at the Fermi level may be quite different.", "r²SCAN can give a metal moments that are too large, or that the real one lacks, and can choose the wrong order."], "caution": "The crystal's structure or ground state is in some doubt; see the notes after the results.", "structure": {"cell": {"a": 4.13, "c": 9.462}, "sites": [["U", "2a", 0, 0, 0], ["Ni", "4d", 0, 0.5, 0.25], ["Ge", "4e", 0, 0, 0.3683]], "relaxed_in": "r²SCAN", "starting_structure": "a measured one from the Crystallography Open Database"}, "values": {"unscreened_plasma_energy_of_free_electrons_eV": 3.4, "least_unscreened_plasma_energy_over_polarisations_eV": 2.65, "polarisation_of_plasmon_and_onset": "across c", "lowest_plasmon_eV": 16.73, "interband_onset_eV": null, "reflectance_percent": {"450 nm": 36, "550 nm": 45, "633 nm": 50, "650 nm": 49}, "permittivity_at_633_nm": {"ε1": -0.42, "ε2": 15}, "interband_ε2": {"0.5 eV": 25, "0.75 eV": 48, "1 eV": 52, "1.25 eV": 31, "1.5 eV": 17, "2 eV": 14, "3 eV": 9.6, "5 eV": 11}, "plasmonic_quality_−ε1/ε2_at_633_nm": 0.03, "colour_CIELAB": {"L*": 73, "a*": 3, "b*": 10, "C*": 10}, "sunlight_absorbed_by_an_opaque_piece_percent": 47, "daylight_through_a_10_nm_film_percent": 36, "width_of_hyperbolic_range_eV": 0.0, "absorption_of_a_small_sphere_in_water_um2_per_um3": {"400 to 700 nm": 18, "700 to 1350 nm": 6.2}, "mean_interband_ε2_from_800_to_2500_nm": 37}, "ground_state": {"method": "r²SCAN", "program": "dft", "energy_above_hull_meV_per_atom": 13, "magnetic_order": "antiferromagnetic", "kind_of_order_is_decided_in_this_method": false}, "notes_on_the_results": {"notes": ["The free electrons' plasma energy is 3.40 eV (3.7 across c and 2.6 along c). The plasmon is given for light polarised across c, where the crystal conducts best. That polarisation's ε₁ first rises through zero at 0.63 eV, but with an ε₂ of 31 that is too damped to count as a plasmon. The lowest zero that is sharp, or has little loss, is the plasmon at 16.73 eV.", "Up to 8 eV, the mean ε₂ of the transitions between bands has local peaks of 53 at 0.9 eV and 12 at 6.0 eV. For light polarised across c, the ε₂ of the transitions between bands is already over 1 at 0.3 eV, the lowest energy that is looked at, so no onset is given. A clear window, in which it stays under 1 just above the plasmon, is looked for only where the plasmon lies under 5 eV.", "At 633 nm, by axis, ε is 2.3 + 15i across c and −5.9 + 15i along c. Depending on the polarisation, it reflects 46% across c and 58% along c, a contrast of 12 points.", "The absorption of a small sphere of it in water has no strong, clear peak between 0.5 and 5 eV, but rises to 36 μm² per μm³ by 5 eV. The sphere's plasmon needs ε₁ near −3.5 and a small ε₂.", "From 1.69 eV to 2.39 eV, ε₁ is negative for one polarisation and positive for another, and that is the widest of several such stretches. But to count as hyperbolic it has to be larger in size than ε₂ in both, and no such range is 0.05 eV wide. Within that stretch it comes nearest at 2.16 eV, where ε is 2.4 + 13i across c and −3.9 + 9.9i along c.", "The remaining notes are on the crystal's structure and ground state.", "The crystal lies 13 meV per atom above another structure of this formula, one built by analogy with a form of UCo₂Ge₂, in space group P4/nmm.", "The ground state's moments on uranium are the spins alone, without the orbital moments that spin–orbit coupling brings. The real moments on uranium, and their order, may be quite different, and in many such metals they vanish.", "Its orders lie further apart than couplings of spins could put them, mostly by their fillings of the 5f orbitals, so the order is in doubt."]}, "run_times": {"this_property": ["r²SCAN single point with independent-particle optics (10 atoms, 576 k-points, 93 empty bands, spin-polarised): 22 min on 16 vCPUs (AMD EPYC)."]}}